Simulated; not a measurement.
{"formula": "K3CeNp2Te6", "space_group": "C2/m", "property": "magnetic ordering temperature, exchange couplings and magnons", "method": {"name": "r²SCAN linear response, with a classical Monte Carlo", "program": "The DFT code and UppASD 6.0.2", "known_error": "Our tests had too few crystals with such spins to give its error."}, "notes": ["Because of the f moments of Ce and Np, none of the figures below is given as a value.", "The spins are turned slightly, with all the electrons free to relax, and the energy is mapped on E = −Σ J e·e over pairs of unit vectors, so a positive J favours parallel spins.", "The response is on a k-mesh of 63 points, with 132 empty bands and a smearing of 0.05 eV.", "The Curie–Weiss temperature is much rougher than an ordering temperature, and can have the wrong sign where couplings compete.", "The remaining notes are on the crystal's structure and ground state.", "r²SCAN leaves the 4f electron of trivalent Ce at the Fermi level, which can make an insulator a metal. A partly filled 4f shell has several states in r²SCAN, and a calculation can end in one that is up to 0.1 eV per atom above the lowest.", "A partly filled 5f shell has several states in r²SCAN, and a calculation can end in one that is up to 0.1 eV per atom above the lowest, with another gap and another ranking of the magnetic orders.", "The ground state's moments on neptunium are the spins alone, without the orbital moments that spin–orbit coupling brings. The real moments on neptunium, and their order, may be quite different, or they may vanish.", "With spin–orbit coupling a gap in r²SCAN+rVV10 is usually too narrow, so it needn't be nearer the real one than the gap without.", "r²SCAN+rVV10 can choose the wrong magnetic order, or give one to a crystal that really has none."], "caution": "Some of these results are doubtful; see the notes after them.", "values": {"curie_temperature_K": null}, "structure": {"cell": {"a": 7.985, "b": 13.794, "c": 8.504, "beta": 108.04}, "sites": [["K", "2a", 0, 0, 0], ["K", "4g", 0, 0.3344, 0], ["Ce", "2d", 0, 0.5, 0.5], ["Np", "4h", 0, 0.1671, 0.5], ["Te", "4i", 0.2373, 0, 0.717], ["Te", "8j", 0.241, 0.3316, 0.7176]], "relaxed_in": "r²SCAN+rVV10", "starting_structure": "a calculated one from the Alexandria database"}, "ground_state": {"method": "r²SCAN+rVV10", "program": "dft", "energy_above_hull_meV_per_atom": 0, "magnetic_order": "ferromagnetic"}, "notes_on_the_results": {"notes": ["In this calculation it is an insulator. Its spins are Ce 1.03 and Np 3.98 μB, with what they induce around them. Spin–orbit coupling is left out, and the functional describes the f moments of Ce and Np badly, so what follows may be far from the truth.", "The chief couplings in meV, each with the first atom's number of such neighbours: Ce–Np +0.78 (2 at 4.59 Å), +1.12 (4 at 4.61 Å), +0.09 (4 at 9.21 Å), −0.05 (2 at 9.21 Å); Np–Np +1.97 (3 at 4.60 Å), −0.10 (2 at 7.98 Å), +0.02 (2 at 9.70 Å). They are chosen by strength, number and nearness, and the strongest left out is Np–Np −0.12 (1 at 9.18 Å).", "All of one atom's couplings add up to: Ce +6.35, Np +8.93 meV. The model fades them out between 7 and 14 Å, and each sum is of the faded ones, though the chief couplings are given whole.", "In the model this order is stable against every small turn, so no spiral, canting or other order lies lower.", "In a classical Monte Carlo (UppASD) it orders at 17 K, against 32 K in mean field. In one direction its order has next to no stiffness, since its layers or chains are hardly coupled or since couplings cancel, and a lone layer or chain of such spins never quite orders. So the Monte Carlo's figure is only an estimate: the temperature at which the order spreads across the finite sample that was simulated, or across one of its layers. Whether and where the real crystal orders would depend on its anisotropy and on quantum fluctuations, which are left out. The Curie–Weiss temperature is +28 K for these classical spins.", "Magnons, by UppASD's linear spin-wave theory without anisotropy: their band is 14 meV wide, and the stiffness D of ħω = Dq² is 7.8 meV Å², the geometric mean of three principal values that run from 0.56 to 33. That is an exchange stiffness A of 0.06 pJ/m.", "In our tests this response put near neighbours' couplings up to about 4 meV too far in favour of the order that it started from. With couplings as weak as these, that can decide whether the order is stable, and raise its temperature and its magnons' energies and speeds.", "With the same couplings, quantum spins that all had one S would have mean-field and Curie–Weiss temperatures (S + 1)/S times as large as these classical ones. But the model's moments differ in size, and if the real spins do too, no such factor holds.", "The remaining notes are on the crystal's structure and ground state.", "Beside the open 4f shell of trivalent Ce, the gap in r²SCAN+rVV10 usually opens at the 4f levels, and one of this size was typically a third of HSE06's in our tests."]}, "run_times": {"this_property": ["r²SCAN single point (12 atoms, 32 k-points, spin-polarised, light settings): 5.1 min on 4 vCPUs (Intel Xeon).", "r²SCAN single point with exchange couplings (12 atoms, 63 k-points, spin-polarised): 6.2 min on 32 vCPUs (Intel Xeon).", "UppASD, classical Heisenberg Monte Carlo temperature scan with the model's ground state and spin waves (3 spins and 117 couplings per cell, supercells of some thousands of spins): 33 s on 16 vCPUs (Intel Xeon).", "Together these used 3.8 vCPU-hours."]}}